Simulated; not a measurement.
{"formula": "LuYO3", "space_group": "Pnma", "property": "large polarons", "method": {"name": "r²SCAN, by Fröhlich's model and Feynman's solution of it, from the band masses, the Born charges and the vibrations at Γ", "program": "dft", "known_error": "In our tests on six simple semiconductors and halides, the electrons' coupling lay within 20% of the value that follows from measurements in five (listed by Devreese, arXiv:cond-mat/0004497) and was half of it in CuCl (whose measured phonon we took from memory), and holes, edges of d or f bands and compounds of Pb, Bi or Po weren't tested."}, "notes": ["The remaining notes are on the crystal's structure and ground state.", "The gap in r²SCAN is typically 20 to 30% too narrow, by our tests."], "caution": "Some of these results are doubtful; see the notes after them.", "values": {"electron_frohlich_coupling": null, "electron_polaron_binding_meV": null, "electron_polaron_mass_m_e": null, "hole_frohlich_coupling": null, "hole_polaron_binding_meV": null, "hole_polaron_mass_m_e": null, "mean_longitudinal_polar_phonon_meV": null}, "structure": {"cell": {"a": 5.854, "b": 8.254, "c": 5.576}, "sites": [["Lu", "4a", 0, 0, 0], ["Y", "4c", 0.0571, 0.25, 0.4789], ["O", "4c", 0.4251, 0.25, 0.6464], ["O", "8d", 0.1904, 0.578, 0.6867]], "relaxed_in": "r²SCAN", "starting_structure": "a calculated one from the Alexandria database"}, "ground_state": {"method": "r²SCAN", "program": "dft", "energy_above_hull_meV_per_atom": 74, "magnetic_order": "none"}, "notes_on_the_results": {"notes": ["A vibration at Γ is imaginary, at 60i cm⁻¹, so the crystal would distort. That vibration's kinetic energy is 73% O, 15% Y and 12% Lu. The model can't be solved with that vibration. ε∞, which doesn't depend on the vibrations, is 4.13.", "The remaining notes are on the crystal's structure and ground state.", "Another structure of this formula, one built by analogy with a form of TmYO₃, in space group C2, lies 72 meV per atom below the crystal."]}, "run_times": {"this_property": ["r²SCAN DFPT Γ-point phonons, permittivity and Born charges with their ground state (20 atoms, 36 k-points, further k-points of its own for the field's response): 80 s on 16 vCPUs (Intel Xeon).", "r²SCAN single point with band energies (20 atoms, 36 k-points, bands at 56 k-points): 9 s on 16 vCPUs (Intel Xeon).", "r²SCAN single point with band energies, 2 runs (20 atoms, 36 k-points): 17 s (bands at 7 k-points) and 19 s (bands at 11 k-points) on 4 vCPUs (Intel Xeon).", "Together these used 26 vCPU-minutes."]}}